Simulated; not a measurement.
{"film": "amorphous In–Zn oxide (In:Zn = 1:3)", "defect": "one added H", "method": "Plane-wave PAW DFT in VASP 6.6.1, with the potentials In_d, Ga_d_GW, Zn, O and H, at 450 eV, in a periodic amorphous cell of about 72 metal atoms, made self-consistent at the one k-point (¼, ¼, ¼). Each run begins with a rough one in PBEsol, which in a charged cell gives a BRMIX warning, as it starts from neutral atoms. Every run is a single point at a structure that r²SCAN relaxed in our DFT code, in a cell that a learned potential had quenched. A defect's structure is a minimum from a search about one site. It needn't be the lowest there, nor its charge the stable one. The cell has one defect for about 100 O, and a uniform background cancels any charge. Its O are matched to the perfect film's by the least movement, which also names any vacant site, and a distance from the defect is from the nearest of that site and its H. r²SCAN and LAK are meta-GGAs, and HSE06 is a screened hybrid. A hyperfine coupling, as ESR or ENDOR sees it, is between the cell's one unpaired electron and a nucleus, with the atoms at rest, scalar relativity and no spin–orbit coupling. It has an isotropic (Fermi contact) part and a dipolar one, and its principal values include both. The core's polarisation is included for O, and left out for the metals. The nuclear g-factors are 5.586 for ¹H, −0.758 for ¹⁷O, 1.231 for ¹¹⁵In, 1.344 for ⁶⁹Ga and 0.350 for ⁶⁷Zn, from PySCF's table. An atom's spin is that within its own sphere, so the atoms' spins add up to less than one, and H's small sphere holds only about 37% of a neutral H atom's. The spread is the share of the atoms over which the spin lies, by the participation ratio of their spins' sizes. The pattern's standard deviation is that in field of all the ESR lines together, resolved splittings included, from the couplings of all the cell's In, Ga and H, taken as those isotopes, over all directions, at a g of 2 and in a much greater field. It isn't one line's width, and where one nucleus gives most of it, ESR may see separate lines. In, Ga and Zn count as bonded to O within 2.65, 2.35 and 2.5 Å, and to H within 2.45, 2.2 and 2.25, and H to O within 1.3.", "film's_making": "The film is modelled by 7 cubic, periodic and stoichiometric cells of 153 atoms, with no surface and no hydrogen of their own. A learned potential cooled each from a melt, at 30 K/ps from 1,900 to 700 K, at no pressure. Most compositions were cooled more slowly, but those like this one then tend to crystallise. 3 more of this film's cells were dropped for beginning to crystallise. r²SCAN relaxed the cells to zero pressure, though a cube keeps a shear stress of about 1 GPa, and aged them: it put a vacancy (neutral, and +2) or a proton at each O, or a hydride beside each metal atom, relaxed, undid that and relaxed again, and kept any form that was over 0.04 eV lower with no O–O or metal–metal bond. A wider search can still find lower ones. A sputtered or ALD film isn't made so, and its structure may differ.", "known_errors": "Such a form is almost never the stable one, and many sites have none. Of about 2,100, 99% lay over the mean of the two neighbouring charges in HSE06, and a neutral H atom by 1.7 to 3.2 eV. In eight small radicals in r²SCAN, each element's largest principal values were on average within 3% of those of PySCF with all electrons. In another, whose spin lies in a p orbital of O, r²SCAN's isotropic part there was 50% too large, and HSE06's 4%. At a Zn with spin in its d shell, the core's term that is left out can exceed the isotropic coupling. In six defects' cells in r²SCAN, four k-points moved the largest isotropic coupling by at most 3%, though in three the gap closed, so a larger cell, which wasn't tried, might not hold the electron so. LAK's and HSE06's values are at r²SCAN's structure, and would differ at their own. No second code has repeated a film.", "lab_check": "Against the largest principal values at ten nuclei, of interstitial Zn in ZnSe, H in CaF₂, muonium in MgO and the radicals ZnH, GaO and InO, HSE06's median miss was 5%, with eight within 30%, which passes our bars of 15% and three quarters. r²SCAN's was 5%, and LAK's 6%. But the only Ga and In among them, in GaO and InO, were 46 and 68% too small in HSE06, 30 and 44% in r²SCAN, and 10 and 12% in LAK. We found no measured coupling of a vacancy, or in a film.", "series": "Hyperfine couplings: added H atoms in amorphous In–Zn oxide (In:Zn = 1:3)", "cell": {"name": "cell 6, site 146", "atoms_with_no_defect": "In18 Zn54 O81", "side_Å": 12.46, "film's_density_g/cm³": 6.03}, "charge": "0", "hydrogen_is": "H on metal", "about_this_form": ["This form is a minimum in r²SCAN, but not in HSE06. Relaxing it in HSE06 in our DFT code led to another structure, with a move of 0.5 Å and a formation energy about 0.1 eV lower. All values here, HSE06's included, are at r²SCAN's structure."], "electrons": "one fewer than O²⁻, OH⁻, H⁻ and H₂ need, as with a neutral H atom or a hole on O", "energy_over_the_mean_of_the_two_neighbouring_charges'_forms_(at_−1,_the_one_that_was_searched_as_H⁻_on_metal)_in_HSE06_in_dft,_which_is_positive_if_this_form_is_never_the_stable_one_eV": 2.18, "spin's_spread": {"r²SCAN": 0.086, "LAK": 0.086, "HSE06": 0.062}, "atom_with_the_most_spin_in_its_sphere": {"r²SCAN": "O 127", "LAK": "O 127", "HSE06": "O 127"}, "nuclei,_which_are_any_H_and_the_atoms_with_the_most_spin_or_contact_density": [{"nucleus": "¹H of atom 153", "neighbours_(and_how_many_O_each_metal_has)": "Zn at 1.63 Å (3 O), Zn at 1.70 Å (3 O); nearest O at 2.42 and 2.44 Å", "spin_in_s,_p_and_d": {"r²SCAN": "0.079 0.000 0.000", "LAK": "0.076 0.000 0.000", "HSE06": "0.112 0.000 0.000"}, "isotropic_coupling_MHz": {"HSE06": 427}, "principal_values_MHz": {"HSE06": [426, 427, 429]}}, {"nucleus": "¹⁷O of atom 127", "neighbours_(and_how_many_O_each_metal_has)": "Zn at 1.92 Å (3 O), Zn at 1.93 Å (4 O), Zn at 2.01 Å (4 O), In at 2.13 Å (6 O)", "from_the_defect_Å": 2.42, "in_the_perfect_film": "Zn at 1.92 Å (4 O), Zn at 1.95 Å (4 O), Zn at 2.02 Å (4 O), In at 2.15 Å (6 O)", "moved_from_there_Å": 0.23, "spin_in_s,_p_and_d": {"r²SCAN": "0.004 0.142 0.000", "LAK": "0.004 0.146 0.000", "HSE06": "0.005 0.178 0.000"}, "isotropic_coupling_MHz": {"HSE06": -28.9}, "principal_values_MHz": {"HSE06": [4.9, 5.6, -97.2]}}, {"nucleus": "¹⁷O of atom 118", "neighbours_(and_how_many_O_each_metal_has)": "Zn at 1.93 Å (4 O), Zn at 1.96 Å (3 O), Zn at 1.98 Å (4 O), In at 2.18 Å (5 O)", "from_the_defect_Å": 2.78, "in_the_perfect_film": "Zn at 1.89 Å (4 O), Zn at 1.93 Å (4 O), Zn at 2.09 Å (4 O), In at 2.11 Å (5 O)", "moved_from_there_Å": 0.3, "spin_in_s,_p_and_d": {"r²SCAN": "0.002 0.088 0.000", "LAK": "0.003 0.089 0.000", "HSE06": "0.003 0.107 0.000"}, "isotropic_coupling_MHz": {"HSE06": -18.3}, "principal_values_MHz": {"HSE06": [2.3, 2.7, -59.9]}}, {"nucleus": "⁶⁷Zn of atom 67", "neighbours": "O at 1.92, 1.94 and 1.96 Å; H at 1.63 Å; nearest metal Zn at 2.85 Å", "from_the_defect_Å": 1.63, "in_the_perfect_film": "O at 1.95, 1.96, 2.03 and 2.09 Å; nearest metal Zn at 2.94 Å", "moved_from_there_Å": 0.26, "spin_in_s,_p_and_d": {"r²SCAN": "-0.014 -0.010 0.109", "LAK": "-0.014 -0.012 0.112", "HSE06": "-0.020 -0.014 0.120"}, "isotropic_coupling_MHz": {"HSE06": -91}, "principal_values_MHz": {"HSE06": [-76, -80, -115]}}, {"nucleus": "⁶⁷Zn of atom 23", "neighbours": "O at 1.90, 1.97 and 1.99 Å; H at 1.70 Å; nearest metal Zn at 2.85 Å", "from_the_defect_Å": 1.7, "in_the_perfect_film": "O at 1.88, 1.93, 1.99 and 2.19 Å; nearest metal Zn at 2.72 Å", "moved_from_there_Å": 0.26, "spin_in_s,_p_and_d": {"r²SCAN": "-0.004 0.011 0.032", "LAK": "-0.004 0.010 0.032", "HSE06": "-0.005 0.015 0.031"}, "isotropic_coupling_MHz": {"HSE06": -23.1}, "principal_values_MHz": {"HSE06": [-11.1, -25.4, -32.7]}}, {"nucleus": "¹¹⁵In of atom 8", "neighbours": "O at 2.10, 2.13, 2.16, 2.20, 2.21 and 2.30 Å; nearest metal Zn at 2.94 Å", "from_the_defect_Å": 3.99, "in_the_perfect_film": "O at 2.13, 2.15, 2.17, 2.19, 2.20 and 2.27 Å; nearest metal Zn at 3.03 Å", "moved_from_there_Å": 0.11, "spin_in_s,_p_and_d": {"r²SCAN": "-0.002 -0.002 0.000", "LAK": "-0.002 -0.002 0.000", "HSE06": "-0.002 -0.002 0.000"}, "isotropic_coupling_MHz": {"HSE06": -59.7}, "principal_values_MHz": {"HSE06": [-59.3, -59.7, -60.3]}}, {"nucleus": "¹¹⁵In of atom 5", "neighbours": "O at 2.09, 2.09, 2.18, 2.20 and 2.22 Å; nearest metal Zn at 2.96 Å", "from_the_defect_Å": 4.6, "in_the_perfect_film": "O at 2.11, 2.11, 2.11, 2.18 and 2.19 Å; nearest metal Zn at 2.96 Å", "moved_from_there_Å": 0.09, "spin_in_s,_p_and_d": {"r²SCAN": "-0.001 -0.001 0.000", "LAK": "-0.002 -0.002 0.000", "HSE06": "-0.002 -0.001 0.000"}, "isotropic_coupling_MHz": {"HSE06": -45.1}, "principal_values_MHz": {"HSE06": [-44.6, -44.8, -46.0]}}], "ESR_pattern's_standard_deviation_mT": {"whole": {"r²SCAN": 9.0, "LAK": 9.6, "HSE06": 11.1}, "without_the_nucleus_that_adds_most": {"r²SCAN": 7.0, "LAK": 7.4, "HSE06": 8.1}}, "run_times": ["r²SCAN single point with spin, and hyperfine couplings, in VASP (154 atoms): 2,583 s on 16 vCPUs (AMD EPYC).", "LAK single point with spin, and hyperfine couplings, in VASP (154 atoms): 2,101 s on 16 vCPUs (AMD EPYC).", "HSE06 single point with spin, and hyperfine couplings, in VASP (154 atoms): 1,922 s on 32 vCPUs (Intel Xeon)."]}